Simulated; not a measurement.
{"formula": "LiCa2InO4", "space_group": "P2/m", "property": "refractive index and optical absorption", "method": {"name": "r²SCAN by independent particles, moved to HSE06's gap, without excitons, local fields, phonons or spin–orbit coupling", "program": "dft", "known_error": "In our tests on 54 crystals with direct gaps over 1.2 eV, it missed the refractive index measured below the gap by 3% on average, while Abbe numbers were about a quarter too high, and absorption near the edge was often only half the measured."}, "notes": ["The remaining notes are on the crystal's structure and ground state.", "The gap in r²SCAN is typically 20 to 30% too narrow, by our tests."], "structure": {"cell": {"a": 5.532, "b": 3.331, "c": 5.595, "beta": 107.77}, "sites": [["Li", "1a", 0, 0, 0], ["Ca", "1e", 0.5, 0.5, 0], ["Ca", "1g", 0.5, 0, 0.5], ["In", "1f", 0, 0.5, 0.5], ["O", "2m", 0.2324, 0, 0.7459], ["O", "2n", 0.2439, 0.5, 0.2644]], "relaxed_in": "r²SCAN", "starting_structure": "a calculated one from the Alexandria database"}, "values": {"refractive_index_at_long_wavelengths": 1.89, "electronic_permittivity": 3.55, "refractive_index_at_589_nm": 1.92, "refractive_index_at_589_nm_by_polarisation": {"at 45° from a": 1.9, "along b": 1.92, "at 27° from c": 1.94}, "birefringence_at_long_wavelengths": 0.041, "birefringence_at_589_nm": 0.045, "abbe_number": 36, "onset_of_direct_absorption_at_1_per_μm_eV": 4.39, "onset_above_band_gap_eV": 0.07, "onset_of_direct_absorption_at_10_per_μm_eV": 5.42, "direct_absorption_at_589_nm_per_μm": 0, "efficiency_of_an_ideal_solar_cell_0.5_μm_thick_by_direct_absorption_percent": 0.0}, "ground_state": {"method": "r²SCAN", "program": "dft", "energy_above_hull_meV_per_atom": 57, "magnetic_order": "none"}, "notes_on_the_results": {"notes": ["Every transition is moved up by 0.94 eV, which makes the least direct gap 4.35 eV, as in HSE06. The band gap in HSE06 is 4.32 eV, and without phonons nothing is absorbed between the two.", "The transition across r²SCAN's least direct gap, at Γ, is allowed: its Kane energy 2|p|²/m is 2.62 eV, as a mean over polarisations. That is summed over the 2 transitions within about 0.03 eV of the lowest.", "Some polarisation reaches 1 per μm at 4.36 eV, and at 4.78 eV all of them do, a spread of 0.42 eV. The first polarisation lies at 41° from a and the last at 22° from c, 89° apart.", "Up to 11 eV, the mean ε₂, smoothed by 0.1 eV, has a peak of 4.8 at 9.8 eV.", "The onsets share the error of HSE06's gap. In our tests on crystals other than halides to which it gave 4 to 6 eV, HSE06 missed 14 measured band gaps by 0.4 eV on average, nearly always too narrow, and 28 edges of absorption by as much, either way."]}, "run_times": {"this_property": ["HSE06 single point with band energies (8 atoms, 54 k-points, bands at 7 k-points): 6 s on 16 vCPUs (Intel Xeon).", "r²SCAN single point with independent-particle optics (8 atoms, 180 k-points, 63 bands, k·p interpolation between the k-points): 27 s on 4 vCPUs (Intel Xeon).", "r²SCAN single point with independent-particle optics (8 atoms, 180 k-points, 1 k-point for the optics, 23 empty bands): 9 s on 4 vCPUs (Intel Xeon).", "Together these used 4.0 vCPU-minutes."]}}